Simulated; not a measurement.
{"formula": "CuGeO3", "space_group": "Pmma", "property": "formation and cohesive energy", "units": {"formation energy": "eV per atom", "cohesive energy": "eV per atom"}, "notes": ["The measured volume is a single paper's, mostly at room temperature, and other papers' can differ from it by 1 or 2%.", "These energies are for 0 K, without zero-point motion, and without spin–orbit coupling unless their method names it.", "The starting structure is a measured one from the Crystallography Open Database, with 10 atoms in the primitive cell.", "The ground states with a U are in r²SCAN+U+rVV10 (U = 3 eV on Cu).", "Each ground state has the lowest of a few collinear magnetic orders, which needn't be the real crystal's.", "A method without structure_from relaxed the crystal itself. Its time sums all of its runs on this crystal, with any search of magnetic orders. A method with structure_from starts from that ground state, whose runs its time leaves out, and so does one with relaxed_again_from, which then relaxes the crystal by its own method. Runs on elements and free atoms, which many crystals share, are mostly left out too. Machines differ, so like runs' times can differ severalfold. K-points are counted before symmetry."], "calculated": {"the local density approximation": [{"method": "LDA", "program": "dft", "notes": ["Its PAW files were made for PBE, and in tests two programs' LDA formation energies typically differed by 0.01 eV per atom, and by 0.02 in oxides."], "values": {"formation energy": -1.409}, "volume_above_measured_percent": -5.2, "magnetic_order": "antiferromagnetic", "vCPU_hours": 3.9, "longest_run": "LDA relaxation (40 atoms, 40 k-points, spin-polarised, 14 steps): 4.0 min on 16 vCPUs (Intel Xeon)"}], "GGAs": [{"method": "BLYP", "program": "dft", "caution": "Some of these results are doubtful; see the notes after them.", "values": {"formation energy": -1.226}, "volume_above_measured_percent": 58.9, "magnetic_order": "antiferromagnetic", "vCPU_hours": 14, "longest_run": "BLYP relaxation, unconverged (20 atoms, 75 k-points, spin-polarised, 30 steps): 8.3 min on 16 vCPUs (Intel Xeon)", "notes_on_the_results": {"notes": ["Its relaxation moved far from the starting structure, so its bonding may differ from the real crystal's.", "Its layers, chains or molecules are all but unbound in this functional, so its volume probably depends on where the relaxation stopped."]}}, {"method": "PBE", "program": "dft", "values": {"formation energy": -1.163}, "volume_above_measured_percent": 17.3, "magnetic_order": "antiferromagnetic", "vCPU_hours": 3.1, "longest_run": "PBE relaxation (20 atoms, 96 k-points, spin-polarised, 16 steps): 3.7 min on 16 vCPUs (Intel Xeon)"}, {"method": "PBEsol", "program": "dft", "values": {"formation energy": -1.208}, "volume_above_measured_percent": 2.6, "magnetic_order": "antiferromagnetic", "vCPU_hours": 3.5, "longest_run": "PBEsol relaxation (10 atoms, 324 k-points, spin-polarised, 12 steps): 4.6 min on 16 vCPUs (AMD EPYC)"}, {"method": "revPBE", "program": "dft", "caution": "Some of these results are doubtful; see the notes after them.", "values": {"formation energy": -1.07}, "volume_above_measured_percent": 63.5, "magnetic_order": "antiferromagnetic", "vCPU_hours": 6.3, "longest_run": "revPBE relaxation, unconverged (10 atoms, 150 k-points, spin-polarised, 30 steps): 9.0 min on 4 vCPUs (Intel Xeon)", "notes_on_the_results": {"notes": ["Its relaxation moved far from the starting structure, so its bonding may differ from the real crystal's.", "Its layers, chains or molecules are all but unbound in this functional, so its volume probably depends on where the relaxation stopped."]}}, {"method": "RPBE", "program": "dft", "caution": "Some of these results are doubtful; see the notes after them.", "values": {"formation energy": -1.074}, "volume_above_measured_percent": 51.9, "magnetic_order": "antiferromagnetic", "vCPU_hours": 4.9, "longest_run": "RPBE relaxation (10 atoms, 150 k-points, spin-polarised, 31 steps): 9.1 min on 4 vCPUs (Intel Xeon)", "notes_on_the_results": {"notes": ["Its relaxation moved far from the starting structure, so its bonding may differ from the real crystal's.", "Its layers, chains or molecules are all but unbound in this functional, so its volume probably depends on where the relaxation stopped."]}}], "GGAs with dispersion forces": [{"method": "PBE+D3", "program": "dft", "values": {"formation energy": -1.159}, "volume_above_measured_percent": 2.8, "magnetic_order": "antiferromagnetic", "vCPU_hours": 2.2, "longest_run": "PBE+D3 relaxation (10 atoms, 324 k-points, spin-polarised, 11 steps): 82 s on 16 vCPUs (Intel Xeon)"}, {"method": "revPBE+D3", "program": "dft", "values": {"formation energy": -1.046}, "volume_above_measured_percent": 1.2, "magnetic_order": "antiferromagnetic", "vCPU_hours": 1.3, "longest_run": "revPBE+D3 relaxation (10 atoms, 150 k-points, spin-polarised, 12 steps): 2.6 min on 4 vCPUs (Intel Xeon)"}], "meta-GGAs": [{"method": "r²SCAN", "program": "dft", "values": {"formation energy": -1.363, "cohesive energy": 4.62}, "volume_above_measured_percent": 1.4, "magnetic_order": "antiferromagnetic", "vCPU_hours": 1.3, "longest_run": "r²SCAN relaxation (10 atoms, 150 k-points, spin-polarised, 11 steps): 38 s on 16 vCPUs (AMD EPYC)"}, {"method": "r²SCAN+D3", "program": "dft", "values": {"formation energy": -1.367}, "volume_above_measured_percent": -1.7, "magnetic_order": "antiferromagnetic", "vCPU_hours": 1.7, "longest_run": "r²SCAN+D3 relaxation (20 atoms, 54 k-points, spin-polarised, 10 steps): 1.8 min on 16 vCPUs (Intel Xeon)"}, {"method": "r²SCAN+D4", "program": "dft", "values": {"formation energy": -1.391}, "volume_above_measured_percent": -1.5, "magnetic_order": "antiferromagnetic", "vCPU_hours": 1.6, "longest_run": "r²SCAN+D4 relaxation (10 atoms, 150 k-points, spin-polarised, 12 steps): 81 s on 16 vCPUs (Intel Xeon)"}, {"method": "r²SCAN+rVV10", "program": "dft", "values": {"formation energy": -1.402, "cohesive energy": 4.75}, "volume_above_measured_percent": -2.5, "magnetic_order": "antiferromagnetic", "vCPU_hours": 2.2, "longest_run": "r²SCAN+rVV10 relaxation (10 atoms, 150 k-points, spin-polarised, 12 steps): 1.8 min on 16 vCPUs (Intel Xeon)"}], "functionals with a Hubbard U": [{"method": "r²SCAN+U+rVV10", "program": "dft", "is_fitted_to_such_measurements": true, "notes": ["The reference energies of O₂, F₂, Cl₂ and each metal with a U, and most values of U, were fitted to measured formation enthalpies, which may have included this crystal's."], "values": {"formation energy": -1.447}, "volume_above_measured_percent": -2.9, "magnetic_order": "antiferromagnetic", "vCPU_hours": 2.5, "longest_run": "r²SCAN+U+rVV10 single point (20 atoms, 24 k-points, spin-polarised, light settings): 93 s on 4 vCPUs (Intel Xeon)"}], "hybrid functionals": [{"method": "B3LYP", "program": "dft", "values": {"formation energy": -1.38}, "volume_above_measured_percent": 18.5, "magnetic_order": "antiferromagnetic, undecided", "vCPU_hours": 12, "longest_run": "B3LYP relaxation (20 atoms, 24 k-points, spin-polarised, 12 steps): 18 min on 16 vCPUs (AMD EPYC)"}, {"method": "HSE06", "program": "dft", "values": {"formation energy": -1.333}, "volume_above_measured_percent": 9.8, "magnetic_order": "antiferromagnetic, undecided", "vCPU_hours": 9.1, "longest_run": "HSE06 relaxation (20 atoms, 24 k-points, spin-polarised, 12 steps): 13 min on 16 vCPUs (AMD EPYC)"}, {"method": "HSE06+D3", "program": "dft", "values": {"formation energy": -1.312}, "volume_above_measured_percent": -1.7, "magnetic_order": "antiferromagnetic", "vCPU_hours": 7.5, "longest_run": "HSE06+D3 relaxation (20 atoms, 24 k-points, spin-polarised, 8 steps): 11 min on 16 vCPUs (Intel Xeon)"}, {"method": "HSEsol", "program": "dft", "values": {"formation energy": -1.373}, "volume_above_measured_percent": 0.4, "magnetic_order": "antiferromagnetic", "vCPU_hours": 8.8, "longest_run": "HSEsol relaxation (20 atoms, 24 k-points, spin-polarised, 8 steps): 8.3 min on 16 vCPUs (AMD EPYC)"}, {"method": "PBE0", "program": "dft", "values": {"formation energy": -1.339}, "volume_above_measured_percent": 9.1, "magnetic_order": "antiferromagnetic", "vCPU_hours": 9.0, "longest_run": "PBE0 relaxation (20 atoms, 24 k-points, spin-polarised, 11 steps): 14 min on 16 vCPUs (AMD EPYC)"}, {"method": "r²SCAN0", "program": "dft", "values": {"formation energy": -1.501}, "volume_above_measured_percent": -0.2, "magnetic_order": "antiferromagnetic", "vCPU_hours": 6.8, "longest_run": "r²SCAN0 relaxation (20 atoms, 24 k-points, spin-polarised, 8 steps): 9.3 min on 16 vCPUs (AMD EPYC)"}, {"method": "r²SCANh", "program": "dft", "values": {"formation energy": -1.415}, "volume_above_measured_percent": 0.7, "magnetic_order": "antiferromagnetic", "vCPU_hours": 7.2, "longest_run": "r²SCANh relaxation (20 atoms, 24 k-points, spin-polarised, 9 steps): 9.7 min on 16 vCPUs (AMD EPYC)"}]}}